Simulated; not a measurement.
{"material": "amorphous SiO₂/largely crystalline HfO₂ with an oxide layer of 50% Be and 50% Ti", "family": "dipole layers between amorphous silica and largely crystalline hafnia", "design": {"dopant": "Ti", "codopant": "Be", "share": 50}, "added_cations_1e14_per_cm2": {"Be": 3.63, "Ti": 3.63}, "method": "Learned potentials made this structure. NEP89 quenched the two films, and PET-MAD relaxed them, and then, with every mass set to 25 u, melted the middle of the stack at 5000 K, held it at 3200 K for 4.5 ps, cooled it to 1400 K in 9 ps and then to 100 K, and relaxed it. r²SCAN at 500 eV (PAW, Γ point, dipole correction) then relaxed it for up to 12 steps, towards 0.12 eV/Å. Atoms tagged 0 stayed where the potentials put them, and those tagged 2 moved as one body. The undoped stacks' and crystalline oxides' values were calculated beforehand in the DFT code, with the same PAW files. A threshold shift is the vacuum step of a blank, which is the same stack with a layer of HfO₂, less this stack's.", "check_against_measurements": "This method missed its check: for six elements, differences between mean shifts were 0.32 V off, where 0.25 was allowed and predicting no change gives 0.44. That supports a large change's direction, and not its size. The other quantities are unchecked. No measured shift was compared for Be. Measured with Ti alone, in other stacks: about +0.25 V for 1 nm of its oxide (Maeng et al., Applied Physics Letters 96, 082905, 2010).", "limits": "There is no silicon channel, gate metal or fixed charge, and the layer was put at the interface by hand. The potentials have no explicit long-range electrostatics. PET-MAD's energies favour large dipoles more than r²SCAN's do, so it probably exaggerates differences between layers. The slab's free faces can set its gap. The melt's height is fixed by an assumed volume for each oxide, which the added thickness mostly repeats.", "note": "This is one small glass. Its step scatters from glass to glass by 0.6 to 1.2 V, depending on the layer, so only the mean of many is a prediction. A state's shares are as the DFT code divides it among the atoms, and another division would give other shares.", "zero_of_the_shifts": "The blank only adds HfO₂ to HfO₂, which should shift nothing, yet its vacuum step lies 0.26 ± 0.05 V from that of the stack with no layer, for an unknown cause. So the zero of these shifts is unsure by about that much, and those from the blank were mostly more negative than the measured ones.", "threshold_shift_of_all_cells_V": {"mean": 0.081, "standard_error": 0.068, "cells": 128, "mean_from_the_stack_with_no_layer": 0.345}, "r2SCAN": {"vacuum_step_hafnia_less_silica_eV": -1.306, "slab_gap_eV": 3.088, "highest_filled_state_shares": {"O": 0.95, "Si": 0.0, "Hf": 0.05, "Be": 0.0, "Ti": 0.0}, "lowest_empty_state_shares": {"O": 0.18, "Si": 0.01, "Hf": 0.02, "Be": 0.0, "Ti": 0.79}, "threshold_shift_V": -0.116, "largest_force_left_eV_per_angstrom": 0.119, "dopants": {"Be": {"effective_coordination_number": 2.88, "oxygen_bond_angstrom": 1.54, "share_of_its_oxygens_on_Si": 0.45, "share_of_its_oxygens_on_Hf": 0.55}, "Ti": {"effective_coordination_number": 4.25, "oxygen_bond_angstrom": 1.875, "share_of_its_oxygens_on_Si": 0.47, "share_of_its_oxygens_on_Hf": 0.47}}, "Si_O_Si_bridges": 40, "oxygens_on_one_Si": 16, "O_O_bonds": 0}, "structure_from_the_learned_potentials": {"cell_angstrom": [10.5, 10.5, 28.0], "elements": "O O Si O O O O O O Si Si O Si Si Si O O O Si O O O Si O O O Si Si O O Si O O O Si O Si O O Si O O O O O Si O Si O Si Si O O Si Si Si O O O O O Si O O O O Si Si O O O O Hf Hf O Hf O O Hf O Hf O O Hf Hf O Hf O Hf O O O O O O Hf O O O O O Hf O Hf O O Hf Hf O O Hf O O O O O O O O O Hf O O O O Hf O O Hf Hf Hf O O Hf O Hf Hf O O O O O Hf O Be O Be O O O O O O O O Ti O Ti O Ti O Ti Be Be", "tags": "10000100011111010100010000011110100100011101110110011100100100010010101011121212111122212122221111112211112121212221212212112212111122222222112211111111111111111111", "positions_angstrom": [[2.512, 2.417, 15.744], [2.27, 1.735, 8.359], [4.449, 5.534, 6.161], [8.019, 7.15, 5.169], [8.524, 3.012, 6.393], [0.219, 5.148, 10.467], [5.318, 6.712, 5.42], [0.569, 9.319, 8.609], [6.514, 10.289, 7.659], [3.014, 0.798, 9.505], [2.709, 7.458, 11.912], [5.865, 8.915, 9.823], [1.616, 2.167, 11.674], [1.37, 9.05, 14.059], [6.81, 8.898, 8.476], [7.976, 10.412, 13.743], [5.598, 1.404, 5.796], [8.329, 9.024, 9.089], [6.651, 0.181, 6.061], [6.735, 7.722, 7.366], [9.37, 0.597, 7.812], [5.363, 10.264, 13.786], [8.494, 4.187, 7.506], [1.124, 5.967, 8.284], [9.398, 8.479, 6.86], [2.342, 7.92, 7.138], [1.857, 1.486, 6.771], [9.866, 3.798, 10.15], [4.514, 1.118, 9.921], [2.603, 6.183, 12.943], [9.222, 9.708, 14.482], [7.057, 4.287, 8.206], [4.641, 3.754, 14.644], [2.818, 5.676, 6.067], [5.484, 4.293, 8.551], [4.726, 5.038, 12.34], [4.62, 2.615, 6.294], [8.17, 0.663, 5.624], [8.886, 5.684, 7.09], [5.804, 7.805, 11.094], [6.135, 8.39, 16.042], [5.283, 4.08, 10.165], [1.88, 10.378, 6.539], [4.243, 7.765, 11.488], [0.26, 2.656, 10.855], [1.508, 5.89, 9.853], [4.791, 5.529, 7.756], [3.903, 4.358, 11.114], [6.648, 8.415, 12.422], [1.972, 9.331, 7.772], [1.638, 6.504, 6.818], [8.348, 3.987, 10.744], [2.233, 8.715, 12.76], [6.218, 4.005, 14.458], [9.27, 1.555, 6.489], [6.573, 7.714, 5.747], [1.726, 7.298, 10.629], [0.367, 1.914, 6.212], [4.869, 4.063, 5.561], [10.492, 9.671, 13.471], [4.868, 2.918, 7.895], [9.285, 6.987, 6.207], [3.149, 9.836, 8.764], [7.058, 3.241, 15.671], [9.59, 3.572, 8.534], [6.321, 9.27, 5.274], [6.666, 10.07, 12.849], [9.541, 9.507, 8.116], [2.07, 0.836, 10.836], [3.066, 2.214, 5.974], [2.968, 5.198, 10.074], [0.346, 6.641, 5.816], [4.88, 4.567, 18.66], [8.167, 4.557, 18.769], [7.964, 0.704, 17.134], [2.986, 0.774, 21.294], [6.354, 0.63, 19.095], [8.235, 9.866, 20.815], [4.693, 9.701, 18.666], [6.484, 7.461, 22.829], [9.126, 4.003, 15.8], [9.787, 0.556, 19.063], [9.879, 5.621, 19.236], [6.328, 1.797, 17.352], [9.985, 6.022, 21.305], [2.981, 4.648, 22.779], [8.239, 3.357, 22.402], [1.334, 2.049, 13.225], [4.737, 8.609, 22.4], [8.823, 8.161, 17.636], [1.237, 7.138, 21.013], [4.734, 1.893, 21.009], [4.736, 7.14, 21.011], [2.983, 9.898, 22.762], [10.358, 2.507, 15.426], [8.196, 9.812, 18.663], [1.43, 0.525, 17.189], [0.941, 7.902, 15.159], [1.301, 6.912, 17.606], [0.102, 5.036, 16.679], [9.984, 7.46, 22.828], [2.986, 6.021, 21.306], [9.032, 3.107, 17.666], [1.096, 4.986, 18.499], [2.95, 5.146, 15.685], [1.372, 2.975, 18.238], [6.484, 6.024, 21.302], [10.043, 1.284, 17.167], [9.989, 2.208, 22.822], [6.918, 3.659, 13.049], [8.236, 8.612, 22.4], [3.194, 9.064, 17.041], [8.24, 4.616, 20.822], [1.24, 1.892, 21.003], [1.231, 9.864, 20.815], [8.036, 5.67, 17.084], [6.488, 9.904, 22.772], [6.57, 8.675, 18.919], [4.741, 9.865, 20.816], [9.99, 4.65, 22.78], [3.252, 6.924, 17.001], [2.985, 2.204, 22.829], [6.282, 5.693, 14.533], [4.278, 3.049, 17.387], [4.731, 4.614, 20.823], [4.735, 3.357, 22.404], [5.095, 5.723, 17.072], [6.486, 4.651, 22.774], [4.58, 9.392, 15.332], [6.558, 7.184, 17.557], [10.05, 7.047, 16.358], [3.032, 5.472, 18.928], [8.234, 7.141, 21.011], [9.987, 0.773, 21.296], [6.485, 2.21, 22.825], [1.236, 8.608, 22.4], [6.485, 0.775, 21.297], [2.988, 7.458, 22.831], [9.985, 9.902, 22.77], [8.237, 1.892, 21.009], [5.0, 0.349, 16.822], [6.518, 3.294, 18.698], [1.238, 3.356, 22.401], [1.236, 4.612, 20.82], [5.62, 0.329, 10.422], [8.73, 8.166, 14.805], [1.32, 2.278, 14.709], [9.153, 5.738, 14.744], [4.528, 7.678, 18.377], [6.399, 6.423, 10.586], [8.059, 6.066, 12.402], [2.405, 10.004, 14.9], [9.843, 10.282, 15.842], [3.333, 0.766, 19.045], [6.528, 5.802, 19.227], [2.648, 1.884, 17.64], [6.603, 0.404, 11.511], [7.782, 6.718, 13.97], [3.929, 7.406, 15.006], [3.889, 5.71, 14.172], [2.944, 3.15, 11.534], [6.971, 4.81, 11.545], [2.088, 9.916, 16.412], [3.551, 3.59, 15.793]]}, "structure_after_r2SCAN": {"cell_angstrom": [10.5, 10.5, 28.0], "elements": "O O Si O O O O O O Si Si O Si Si Si O O O Si O O O Si O O O Si Si O O Si O O O Si O Si O O Si O O O O O Si O Si O Si Si O O Si Si Si O O O O O Si O O O O Si Si O O O O Hf Hf O Hf O O Hf O Hf O O Hf Hf O Hf O Hf O O O O O O Hf O O O O O Hf O Hf O O Hf Hf O O Hf O O O O O O O O O Hf O O O O Hf O O Hf Hf Hf O O Hf O Hf Hf O O O O O Hf O Be O Be O O O O O O O O Ti O Ti O Ti O Ti Be Be", "tags": "10000100011111010100010000011110100100011101110110011100100100010010101011121212111122212122221111112211112121212221212212112212111122222222112211111111111111111111", "positions_angstrom": [[2.354, 2.598, 15.622], [2.27, 1.735, 8.359], [4.449, 5.534, 6.161], [8.019, 7.15, 5.169], [8.524, 3.012, 6.393], [0.18, 5.185, 10.473], [5.318, 6.712, 5.42], [0.569, 9.319, 8.609], [6.514, 10.289, 7.659], [3.011, 0.801, 9.497], [2.588, 7.578, 11.837], [5.815, 8.953, 9.781], [1.595, 2.185, 11.626], [1.191, 9.195, 13.93], [6.81, 8.898, 8.476], [7.787, 10.539, 13.715], [5.598, 1.404, 5.796], [8.324, 9.024, 9.09], [6.651, 0.181, 6.061], [6.735, 7.722, 7.366], [9.37, 0.597, 7.812], [5.175, 10.381, 13.569], [8.494, 4.187, 7.506], [1.124, 5.967, 8.284], [9.398, 8.479, 6.86], [2.342, 7.92, 7.138], [1.857, 1.486, 6.771], [9.849, 3.824, 10.14], [4.504, 1.16, 9.884], [2.429, 6.299, 12.849], [9.06, 9.843, 14.406], [7.057, 4.287, 8.206], [4.495, 3.94, 14.578], [2.818, 5.676, 6.067], [5.484, 4.293, 8.551], [4.604, 5.163, 12.309], [4.62, 2.615, 6.294], [8.17, 0.663, 5.624], [8.886, 5.684, 7.09], [5.699, 7.858, 11.051], [5.937, 8.594, 15.867], [5.252, 4.113, 10.166], [1.88, 10.378, 6.539], [4.142, 7.873, 11.464], [0.262, 2.672, 10.786], [1.467, 5.918, 9.847], [4.791, 5.529, 7.756], [3.854, 4.402, 11.096], [6.55, 8.485, 12.369], [1.972, 9.331, 7.772], [1.638, 6.504, 6.818], [8.334, 4.005, 10.737], [2.06, 8.842, 12.636], [6.068, 4.181, 14.363], [9.27, 1.555, 6.489], [6.573, 7.714, 5.747], [1.663, 7.37, 10.528], [0.367, 1.914, 6.212], [4.869, 4.063, 5.561], [10.292, 9.782, 13.351], [4.868, 2.918, 7.895], [9.285, 6.987, 6.207], [3.149, 9.836, 8.764], [6.904, 3.42, 15.572], [9.59, 3.572, 8.534], [6.321, 9.27, 5.274], [6.547, 10.161, 12.746], [9.541, 9.507, 8.116], [2.07, 0.842, 10.824], [3.066, 2.214, 5.974], [2.924, 5.234, 10.061], [0.346, 6.641, 5.816], [4.693, 4.788, 18.502], [7.974, 4.775, 18.599], [7.79, 0.894, 16.996], [2.776, 0.972, 21.132], [6.146, 0.848, 18.946], [8.025, 10.063, 20.653], [4.498, 9.902, 18.504], [6.274, 7.658, 22.666], [8.989, 4.178, 15.646], [9.602, 0.756, 18.927], [9.68, 5.828, 19.075], [6.158, 1.993, 17.213], [9.775, 6.219, 21.143], [2.771, 4.845, 22.617], [8.029, 3.555, 22.24], [1.244, 2.071, 13.159], [4.527, 8.806, 22.237], [8.66, 8.356, 17.537], [1.027, 7.335, 20.851], [4.524, 2.09, 20.846], [4.526, 7.338, 20.848], [2.773, 10.096, 22.6], [10.206, 2.678, 15.284], [8.016, 9.999, 18.516], [1.246, 0.718, 17.036], [0.797, 8.056, 15.049], [1.104, 7.108, 17.502], [-0.067, 5.21, 16.56], [9.774, 7.658, 22.666], [2.776, 6.218, 21.143], [8.846, 3.305, 17.52], [0.904, 5.171, 18.372], [2.758, 5.318, 15.591], [1.161, 3.153, 18.1], [6.274, 6.222, 21.14], [9.864, 1.485, 17.051], [9.779, 2.405, 22.66], [6.788, 3.774, 12.974], [8.025, 8.809, 22.238], [3.003, 9.262, 16.886], [8.03, 4.814, 20.66], [1.03, 2.089, 20.841], [1.021, 10.061, 20.653], [7.883, 5.899, 16.918], [6.278, 10.101, 22.609], [6.362, 8.905, 18.712], [4.531, 10.062, 20.654], [9.78, 4.847, 22.618], [3.042, 7.133, 16.863], [2.775, 2.402, 22.666], [6.203, 5.854, 14.421], [4.069, 3.26, 17.263], [4.521, 4.811, 20.661], [4.525, 3.554, 22.242], [4.912, 5.93, 16.905], [6.276, 4.848, 22.611], [4.389, 9.595, 15.166], [6.364, 7.389, 17.372], [9.869, 7.22, 16.272], [2.841, 5.668, 18.762], [8.024, 7.338, 20.849], [9.777, 0.97, 21.133], [6.275, 2.408, 22.662], [1.026, 8.805, 22.238], [6.275, 0.972, 21.135], [2.778, 7.655, 22.669], [9.775, 10.099, 22.608], [8.027, 2.089, 20.847], [4.822, 0.546, 16.652], [6.326, 3.518, 18.521], [1.028, 3.554, 22.239], [1.026, 4.81, 20.658], [5.638, 0.372, 10.306], [8.572, 8.303, 14.744], [1.17, 2.394, 14.611], [9.047, 5.891, 14.596], [4.337, 7.868, 18.229], [6.28, 6.475, 10.531], [7.996, 6.167, 12.276], [2.205, 10.186, 14.75], [9.689, 10.446, 15.742], [3.128, 0.96, 18.898], [6.338, 6.018, 19.059], [2.452, 2.073, 17.505], [6.633, 0.446, 11.381], [7.686, 6.86, 13.827], [3.755, 7.582, 14.857], [3.705, 5.867, 14.087], [2.922, 3.172, 11.509], [6.936, 4.875, 11.466], [1.878, 10.088, 16.26], [3.39, 3.763, 15.71]]}, "run_times": ["melt and quench of 2 cells with the learned potential PET-MAD, 64 runs (164 atoms): 2,217 to 6,527 s each on 4 vCPUs (AMD EPYC, Intel Xeon).", "r²SCAN relaxation, 128 runs (164 atoms): 104 to 839 s each on 16 vCPUs (AMD EPYC, Intel Xeon).", "HSE06 single point, 4 runs (164 atoms): 380 to 562 s each on 16 vCPUs (AMD EPYC)."]}